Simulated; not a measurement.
{"formula": "MgMoTeO6", "space_group": "P2_12_12", "property": "point defect", "of": {"defect": "interstitial O"}, "method": {"name": "HSE06 supercell at one k-point, with the atoms held where r²SCAN+rVV10 left them after a search in PBEsol, and corrected for its size", "program": "VASP 6.6.1, with our DFT code for the band gap and the permittivities, and pydefect 0.10.1 for the correction", "known_error": "This sort of defect wasn't checked systematically, but donors' levels deeper than 0.1 eV were 0.3 eV from measured ones on average, and anion vacancies' 0.5 eV."}, "notes": ["Charges from +2 to −2 were calculated, in a supercell of 72 atoms whose images lie 10.3 Å apart. There, at one mean-value k-point, away from Γ, VASP relaxed 16 defect structures with PBEsol, and then, with r²SCAN+rVV10, the best at each charge that the defect held. A relaxation stops, often at its first step in the second functional, once it is predicted to gain under 4 meV more in the first or 8 meV in the second, and that gain is counted. One that runs out of steps may have up to 50 meV left. The size correction (after Kumagai and Oba) uses a static permittivity of 6 to 21 by axis.", "Each charge's spin was chosen at a k-point that splits degenerate levels, and in PBEsol unless another came close there, so a higher one may be the true one. Only its likeliest places were calculated, so a lower one may have been missed. Only the nearest neighbours are listed, so longer bonds may be left out.", "The remaining notes are on the crystal's structure and ground state.", "In a wide-gap oxide of Ti, V, Nb, Ta, Mo or W, the gap in r²SCAN+rVV10 is typically 0 to 15% below the measured edge of absorption, by our tests."], "caution": "Some of these results are doubtful; see the notes after them.", "values": {"host_band_gap_eV": 4.19, "stable_charges": [2, 1, 0, -2], "transition_levels": [{"charges": "+2/+1", "above_valence_band_eV": 0.91, "below_conduction_band_eV": 3.28}, {"charges": "+1/0", "above_valence_band_eV": 1.03, "below_conduction_band_eV": 3.16}, {"charges": "0/-2", "above_valence_band_eV": 2.52, "below_conduction_band_eV": 1.67}]}, "structure": {"cell": {"a": 5.02, "b": 5.255, "c": 8.816}, "sites": [["Mg", "2a", 0, 0, 0.0317], ["Mo", "2b", 0, 0.5, 0.6889], ["Te", "2b", 0, 0.5, 0.2465], ["O", "4c", 0.1492, 0.2831, 0.5721], ["O", "4c", 0.2233, 0.671, 0.1065], ["O", "4c", 0.2346, 0.1733, 0.2068]], "relaxed_in": "r²SCAN+rVV10", "starting_structure": "a measured one from the Crystallography Open Database"}, "ground_state": {"method": "r²SCAN+rVV10", "program": "our DFT code", "energy_above_hull_meV_per_atom": 11, "magnetic_order": "none"}, "notes_on_the_results": {"notes": ["VASP then ran HSE06 on five of the defect's structures and on the perfect cell, with the atoms held. Those are the states that were stable in r²SCAN or might become so, and the hybrid hasn't tested any other charge. The valence-band top is the perfect cell's highest level, moved by r²SCAN's step from its k-point to the true top, and the gap of 4.2 eV is HSE06's by our DFT code. These values leave out spin–orbit coupling, which narrows the ground state's gap by 0.03 eV.", "As the Fermi level rises through the gap, the defect's charge goes from +2 to +1, then 0, then −2. (+2/+1) lies 0.91 eV above the valence-band top and 3.28 eV below the conduction-band bottom. (+1/0) lies 1.03 eV above the valence-band top and 3.16 eV below the conduction-band bottom. (0/−2) lies 2.52 eV above the valence-band top and 1.67 eV below the conduction-band bottom. It takes more than one electron at once (negative U), and there the charge −1 lies 0.53 eV higher.", "Counting from the valence-band top, the study from r²SCAN+rVV10's energies, in the same gap, has (+2/+1) at 0.80 eV; (+1/0) at 1.06 eV; (0/−2) at 2.34 eV.", "At a charge of −2, it has 1 Mo at 1.79 Å, and one O atom has moved 1.4 Å away from it. At a charge of 0, it has 1 O at 1.49 Å. At a charge of +1, with one unpaired electron and 85% of the atoms' spin on two O, it has 1 O at 1.35 Å, and one O atom has moved 0.7 Å away from it. At a charge of +2, it has 1 O at 1.39 Å, and one O atom has moved 0.9 Å towards it.", "At a charge of +1, HSE06 leaves a force of 2.0 eV/Å, net of any in the perfect cell, on an atom, so that state might gain up to some tenths of an eV by relaxing.", "The charge +1 is stable by only 0.06 eV, which is within this method's error, so it may not be stable at all. In such a compound of Mo, HSE06's gap may be too wide as well as too narrow, and the levels' depths err with it."]}, "run_times": {"this_property": ["Our DFT code, r²SCAN single point, 2 runs (18 atoms): 19 s (48 k-points) and 27 s (150 k-points) on 4 vCPUs (AMD EPYC).", "Our DFT code, r²SCAN single point with band energies (18 atoms, 48 k-points, bands at 72 k-points): 12 s on 16 vCPUs (AMD EPYC).", "Our DFT code, r²SCAN single point with band energies, 3 runs (18 atoms): from 19 s (48 k-points, bands at 27 k-points) to 22 s (72 k-points, bands at 4 k-points) on 4 vCPUs (AMD EPYC), summing to 63 s.", "Our DFT code, HSE06 single point with band energies (18 atoms, 24 k-points, bands at 6 k-points): 81 s on 16 vCPUs (AMD EPYC).", "Our DFT code, r²SCAN DFPT Γ-point phonons, permittivity and Born charges with their ground state (18 atoms, 48 k-points, further k-points of its own for the field's response): 58 s on 16 vCPUs (AMD EPYC).", "pydefect, finite-size charge corrections, 19 runs: 2 to 3 s each on 4 vCPUs, summing to 43 s.", "Its runs, timed or not, include those on the perfect crystal, and the semilocal search for the defect's structures."]}}